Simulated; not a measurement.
{"formula": "Ba2Mg2Sb2O", "space_group": "P6_3/mmc", "property": "electric field gradients and quadrupole couplings", "method": {"name": "r²SCAN+rVV10", "program": "dft", "known_error": "In our tests on 74 crystals, 83 quadrupole couplings of various elements lay typically 10% from the measured ones, and within 25% four times in five, though small ones can be far off."}, "notes": ["The gradients are for atoms at rest. Vzz is the tensor's principal value of largest size. A coupling is the size of eQVzz/h, for the isotope's tabulated quadrupole moment Q (Stone, IAEA, INDC(NDS)-0833, 2021). A site's number counts its element's sites in the structure's order.", "Spin–orbit coupling is left out, which can move the gradients at and beside Sb. In our tests it moved some heavy elements' by next to nothing, and Bi's in Bi₂Se₃ by over half.", "The remaining notes are on the crystal's structure and ground state.", "Without spin–orbit coupling, a narrow gap in r²SCAN+rVV10 of a compound of Sb, Te, Hg or Tl can be too wide as well as too narrow.", "With spin–orbit coupling a gap in r²SCAN+rVV10 is usually too narrow, so it needn't be nearer the real one than the gap without."], "structure": {"cell": {"a": 4.773, "c": 20.07}, "sites": [["Ba", "2a", 0, 0, 0], ["Ba", "2b", 0, 0, 0.25], ["Mg", "4f", "1/3", "2/3", 0.1523], ["Sb", "4f", "1/3", "2/3", 0.6116], ["O", "2c", "1/3", "2/3", 0.25]], "relaxed_in": "r²SCAN+rVV10", "starting_structure": "a calculated one from the Open Quantum Materials Database"}, "values": {"sites": {"Ba1": {"Vzz_1e21_V_per_m2": -0.83, "asymmetry": 0.0, "isotope": "137Ba", "quadrupole_coupling_size_MHz": 4.74, "highest_NQR_line_MHz": 2.37}, "Ba2": {"Vzz_1e21_V_per_m2": 15.7, "asymmetry": 0.0, "isotope": "137Ba", "quadrupole_coupling_size_MHz": 89.5, "highest_NQR_line_MHz": 44.7}, "Mg": {"Vzz_1e21_V_per_m2": -1.68, "asymmetry": 0.0, "isotope": "25Mg", "quadrupole_coupling_size_MHz": 8.08, "highest_NQR_line_MHz": 2.42}, "Sb": {"Vzz_1e21_V_per_m2": -8.53, "asymmetry": 0.0, "Vzz_axis": "along c", "isotope": "121Sb", "quadrupole_coupling_size_MHz": 112, "highest_NQR_line_MHz": 33.6}, "O": {"Vzz_1e21_V_per_m2": 2.08, "asymmetry": 0.0, "isotope": "17O", "quadrupole_coupling_size_MHz": 1.29, "highest_NQR_line_MHz": 0.387}}}, "ground_state": {"method": "r²SCAN+rVV10", "program": "dft", "energy_above_hull_meV_per_atom": 78, "magnetic_order": "none"}, "notes_on_the_results": {"notes": ["By Löwdin's projections, Sb's p orbital along the axis of Vzz holds 1.48 electrons, and the two across it 1.47 each on average. These counts move charge from anions to cations, so they compare only between sites with like neighbours, and to about 0.03 electron. In our tests an imbalance of under 0.2 electron followed the gradient poorly."]}, "run_times": {"this_property": ["r²SCAN+rVV10 single point with electric field gradients (14 atoms, 128 k-points): 25 s on 4 vCPUs (AMD EPYC).", "r²SCAN+rVV10 single point (14 atoms, 128 k-points): 31 s on 4 vCPUs (AMD EPYC).", "Together these used 3.7 vCPU-minutes."]}}